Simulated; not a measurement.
{"material": "amorphous Zn₈₀Al₂₀ oxide", "nominal_atomic_percent": {"Al": 9.52, "O": 52.38, "Zn": 38.1}, "how_its_cells_were_made": "The learned potential PET-MAD-S 1.6 cooled 6 melts of about 104 atoms (starting temperature 2800 to 3100 K) at 63 to 69 K/ps, with its pressure corrected to DFT's, to 45% of their starting temperature, and then to 300 K in a few ps. VASP, in r²SCAN+rVV10 without spin, then relaxed each glass's atoms and volume at 0 K. Springs kept the hot anions from pairing. So fast a quench leaves more disorder than a real glass has, and the composition may really crystallise or unmix.", "cell": "Number 6 of 6. One cell's values scatter about the glass's.", "atoms_in_the_cell": {"Al": 10, "O": 55, "Zn": 40}, "structure": {"method": "A learned potential's quench, last relaxed in r²SCAN+rVV10 by our DFT code.", "cubic_cell_side_angstrom": 10.79, "positions_angstrom": {"Al": [[8.8, 4.11, 1.16], [10.08, 0.72, 3.48], [2.49, 2.82, 9.65], [9.11, 7.82, 7.85], [4.82, 7.25, 10.68], [9.18, 5.68, 3.84], [6.01, 10.74, 0.23], [7.94, 8.61, 10.43], [9.35, 8.69, 4.9], [2.55, 7.42, 8.58]], "O": [[10.27, 10.11, 4.52], [5.12, 10.44, 6.67], [3.93, 4.33, 6.56], [2.8, 1.55, 8.41], [6.2, 9.59, 1.57], [6.37, 0.9, 3.8], [2.17, 6.51, 7.14], [9.41, 1.84, 4.7], [1.04, 10.26, 0.01], [9.05, 5.66, 2.03], [8.2, 0.27, 7.13], [3.56, 0.27, 2.27], [6.31, 6.29, 3.05], [1.82, 1.99, 0.26], [4.31, 5.96, 1.05], [1.5, 3.36, 5.84], [7.4, 8.12, 7.71], [4.5, 0.01, 10.17], [8.01, 5.63, 5.16], [9.45, 6.16, 8.21], [6.65, 7.31, 10.52], [6.44, 2.74, 5.9], [9.45, 4.5, 10.26], [3.97, 3.54, 10.21], [1.41, 6.89, 9.95], [3.6, 8.36, 0.56], [6.04, 2.2, 8.56], [7.57, 8.93, 4.79], [9.43, 8.74, 9.35], [10.2, 1.2, 9.36], [10.01, 8.47, 6.52], [0.76, 0.44, 6.93], [7.83, 3.44, 2.74], [4.25, 7.13, 9.0], [7.05, 4.33, 0.45], [1.24, 3.91, 8.93], [2.32, 9.6, 5.07], [6.7, 5.19, 8.03], [9.79, 2.59, 1.24], [1.73, 4.64, 1.64], [8.74, 8.24, 1.13], [5.17, 7.41, 6.04], [3.12, 5.55, 4.16], [9.7, 7.37, 3.87], [0.85, 1.31, 2.96], [10.55, 4.68, 4.15], [4.07, 8.27, 3.66], [1.26, 7.31, 2.41], [7.34, 10.2, 10.01], [3.47, 1.65, 5.01], [9.23, 3.28, 7.22], [8.9, 0.17, 2.33], [1.82, 9.02, 8.34], [4.55, 3.44, 2.8], [6.26, 1.57, 0.88]], "Zn": [[3.48, 3.61, 4.69], [3.68, 6.19, 5.93], [10.73, 1.02, 0.46], [4.37, 9.28, 2.08], [6.19, 4.4, 2.38], [1.34, 5.39, 3.42], [9.83, 0.55, 6.17], [2.84, 0.19, 0.43], [10.22, 7.55, 2.0], [2.01, 4.57, 7.23], [7.42, 6.92, 1.66], [0.52, 8.66, 9.97], [4.37, 6.46, 2.98], [3.56, 4.1, 1.22], [2.19, 1.69, 6.51], [0.94, 2.93, 1.86], [7.61, 2.12, 7.36], [6.7, 7.04, 4.86], [7.29, 10.05, 3.13], [7.57, 2.5, 4.39], [6.92, 9.66, 6.62], [0.1, 5.55, 9.47], [5.49, 3.75, 7.4], [10.43, 3.32, 5.51], [2.09, 8.37, 3.68], [4.22, 9.1, 5.5], [8.39, 5.05, 6.92], [5.83, 3.01, 10.33], [1.06, 9.29, 6.53], [7.97, 1.7, 1.74], [4.66, 0.7, 8.38], [2.37, 6.74, 0.91], [7.72, 5.32, 9.65], [10.13, 3.07, 8.95], [1.25, 0.24, 8.83], [5.32, 1.19, 5.44], [8.81, 0.0, 8.95], [2.39, 0.52, 3.83], [5.84, 6.96, 7.85], [5.01, 1.56, 2.54]]}}, "density": {"method": "The volume that VASP's r²SCAN+rVV10 gave after the learned potential's quench.", "known_error": "It was 4% from the measured density (root mean square) in 45 oxide glasses and dense films.", "g_per_cm3": 4.98}, "thermal_conductivity": {"method": "Calculated by the harmonic theory of Allen and Feldman, in r²SCAN+rVV10 without spin, by our plane-wave PAW DFT code. That relaxed the cell's atoms again at its volume, to 0.003 eV/Å, and found its force constants by perturbation theory, at 500 eV and Γ. They were interpolated to 4×4×4 wavevectors, with the long-ranged forces of the Born charges. A mode's diffusivity sums its couplings to the others by the heat flux, and we gave that sum's delta function a Gaussian's standard deviation of 1 meV, which is four spacings of the lower half of the modes. The modes have Bose–Einstein statistics, and the structure is frozen at every temperature. Anharmonicity, the long free paths of sound waves, any electrons' heat and a film's interfaces are left out.", "known_error": "It usually reads low, and it failed its check on films. For about 55 bulk oxide glasses at room temperature, it gave a median 0.8 of the measured value, and 0.65 to 1.1 for eight in ten. About a quarter of those were measured as diffusivities, which we multiplied by our own heat capacities. For 19 oxide and nitride films the median was 0.8 too, but that range was 0.5 to 1.6, and it predicted the changes between one laboratory's films no better than assuming none. In–Zn and In–Ga–Zn oxides read 0.45 to 0.75, and no oxide of Hf or Zr could be checked. Other temperatures are nearly unchecked, and the cold values can be much lower still, as Si₃N₄'s was at 100 K.", "cautions": ["Some of these results are doubtful; see the notes after them."], "at_300_k_w_per_m_k": 0.729, "along_x_y_and_z_at_300_k_w_per_m_k": [0.748, 0.7, 0.738], "by_temperature_w_per_m_k": {"100 K": 0.433, "150 K": 0.554, "200 K": 0.635, "250 K": 0.69, "300 K": 0.729, "400 K": 0.775, "500 K": 0.801, "600 K": 0.816}, "notes_on_the_results": {"cautions": ["In this cell, the Bragg reflections are near or over our limit for a glass, so there may be some crystalline order."]}}, "dielectric_response": {"method": "Perturbation theory in r²SCAN+rVV10 by our DFT code, on a shifted 2×2×2 mesh, with the ions' part from the harmonic modes at Γ. One soft mode can dominate that part in a cell.", "known_error": "These weren't themselves checked against measurements. In 356 oxide cells both constants were a median 2% above those of a method in VASP, whose static constant erred by about 25% against measured oxides. That one was 1.6 to 1.8 times too high for five of nine films with much La or Zr, and only 0.4 to 0.6 of the four highest measured constants, those of Nb₂O₅, SrTa₂O₆, LaLuO₃ and a bismuth borate.", "electronic_dielectric_constant": 3.78, "static_dielectric_constant": 11.4, "mean_born_charges_e": {"Al": 2.67, "O": -1.98, "Zn": 2.06}}, "run_times": ["r²SCAN+rVV10 relaxation, perturbation theory with a field and Allen–Feldman sums in our DFT code (105 atoms): 707 s on 16 vCPUs (AMD EPYC)."]}